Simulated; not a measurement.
{"formula": "ZnSc2O4", "space_group": "Fd-3m", "property": "point defect", "of": {"defect": "Cl on O's site"}, "method": {"name": "HSE06 supercell at one k-point, with the atoms held where r²SCAN left them after a search in PBEsol, and corrected for its size", "program": "VASP 6.6.1, with our DFT code for the band gap and the permittivities, and pydefect 0.10.1 for the correction", "known_error": "Twenty donors' levels were 0.13 eV from measured ones on average, but the eight deeper than 0.1 eV were 0.3 off and the worst 1.2."}, "notes": ["Charges from +1 to −1 were calculated, in a supercell of 84 atoms whose images lie 10.7 Å apart. There, at one mean-value k-point, away from Γ, VASP relaxed ten defect structures with PBEsol, and then, with r²SCAN, the best at each charge that the defect held. A relaxation stops, often at its first step in the second functional, once it is predicted to gain under 4 meV more in the first or 8 meV in the second, and that gain is counted. One that runs out of steps may have up to 50 meV left. The size correction (after Kumagai and Oba) uses a static permittivity of 15.5.", "Only the nearest neighbours are listed, so longer bonds may be left out.", "The remaining notes are on the crystal's structure and ground state.", "The gap in r²SCAN is typically 20 to 30% too narrow, by our tests."], "caution": "Some of these results are doubtful; see the notes after them.", "values": {"host_band_gap_eV": 4.88, "stable_charges": [1, 0], "transition_levels": [{"charges": "+1/0", "above_valence_band_eV": 4.85, "below_conduction_band_eV": 0.03, "kind": "shallow donor"}]}, "structure": {"origin_choice": 2, "cell": {"a": 8.727}, "sites": [["Zn", "8a", 0.125, 0.125, 0.125], ["Sc", "16d", 0.5, 0.5, 0.5], ["O", "32e", 0.2587, 0.2587, 0.2587]], "relaxed_in": "r²SCAN", "starting_structure": "a calculated one from the Open Quantum Materials Database"}, "ground_state": {"method": "r²SCAN", "program": "our DFT code", "energy_above_hull_meV_per_atom": 41, "magnetic_order": "none"}, "notes_on_the_results": {"notes": ["VASP then ran HSE06 on two of the defect's structures and on the perfect cell, with the atoms held. Those are the states that were stable in r²SCAN or might become so, and the hybrid hasn't tested any other charge. The valence-band top is the perfect cell's highest level, moved by r²SCAN's step from its k-point to the true top, and the gap of 4.9 eV is HSE06's by our DFT code.", "As the Fermi level rises through the gap, the defect's charge goes from +1 to 0. (+1/0) is shallow: no deeper state of its electron was found, and a hydrogen-like model with a calculated band mass of 0.47 free-electron masses binds it by roughly 0.027 eV. No negative state was found to be stable in the gap.", "Counting from the valence-band top, the study from r²SCAN's energies, in the same gap, has (+1/0) shallow, about 0.027 eV from the conduction-band bottom by a hydrogen-like model.", "At a charge of +1, it has 1 Zn at 2.34 Å and 3 Sc at 2.53 Å, where O had 1 Zn at 2.02 Å and 3 Sc at 2.11 Å, and lies 0.4 Å off the site.", "In HSE06 some of the charge is in a band at a charge of 0, so that state is left out.", "At a charge of −1 the extra electrons spread widely from each of the search's usual starting structures that settled in PBEsol, whose conduction band lies too low. So four distorted starting structures were relaxed again at a k-point where that band lies 0.48 eV higher. None gave a settled structure with those electrons localised in the gap. A DX centre isn't ruled out.", "These further numbers aren't settled. A state at a charge of 0 isn't counted, since some of the charge is in a band. If it is counted, then by HSE06's own states, at +1 and 0, (+1/0) lies 0.25 eV inside the conduction band. The energy of so spread an electron depends on the cell. At its one k-point, the perfect crystal's lowest empty level lies 0.50 eV above the conduction-band bottom, and the electron gains up to 0.13 eV by exchange with itself.", "A shallow level's depth isn't the hybrid's own, since the model takes its mass and permittivity from the study in r²SCAN. HSE06 often makes so wide a gap too narrow, by a few tenths of an eV or, in the widest, by over 2 eV, so levels may lie further from one edge or both than is given, and one just inside the true gap may be missed."]}, "run_times": {"this_property": ["Our DFT code, r²SCAN single point (14 atoms, 4×4×4 k-mesh): 3 s on 4 vCPUs (AMD EPYC 9R45).", "Our DFT code, HSE06 single point (14 atoms, 3×3×3 k-mesh): 9 s on 16 vCPUs (AMD EPYC).", "Our DFT code, r²SCAN single point with band energies (14 atoms, 5×5×5 k-mesh, bands at 4 k-points): 6 s on 4 vCPUs (Intel Xeon Platinum 8375C).", "Our DFT code, r²SCAN DFPT Γ-point phonons, permittivity and Born charges with their ground state (14 atoms, 4×4×4 k-mesh, further k-points of its own for the field's response): 87 s on 4 vCPUs (Intel Xeon Platinum 8375C).", "pydefect, finite-size charge corrections, 10 runs: 2 to 3 s each on 4 vCPUs (AMD EPYC), summing to 22 s.", "Its runs, timed or not, include those on the perfect crystal, and the semilocal search for the defect's structures."]}}